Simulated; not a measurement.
{"material": "amorphous Al₀.₆Y₀.₄O₁.₅ on Si", "family": "amorphous insulators on silicon, germanium and other cubic channels", "design": {"channel": "Si", "host": "Al", "guest": "Y", "share": 0.4, "nitrogen": 0}, "what": "one periodic stack of amorphous Al₀.₆Y₀.₄O₁.₅ and Si(001), with two interfaces", "formula": "Al30Y20O91Si88", "method": "A stack is periodic, with two abrupt interfaces on Si(001), and has no native oxide, interlayer, hydrogen or fixed charge. The insulator has just enough extra anions to take the electrons of the faces' cut bonds. The insulator was melted and quenched between the faces by the learned potential PET-MAD, with every mass set to 25 u, under restraints that keep the channel whole, its back bonds free of anions, the anions apart and the film unpolarised. Then r²SCAN relaxed it for up to about eight steps at one k-point, with the channel's inner planes held, and lined up the two sides by the potentials at their atoms. The insulator's edges are medians over 6 cells of the glass alone, which PET-MAD quenched and r²SCAN relaxed. They are from PBE0 with 1/ε∞ of exact exchange, in one snapshot of PET-MAD's zero-point and 300 K vibrations. The channel's edges are HSE06's at r²SCAN's lattice, with the valence edge raised as spin–orbit coupling raises r²SCAN's. The code is our DFT code, but for the channel's lattice and spin–orbit shift and the glass's ε∞, which are VASP's.", "check_against_measurements": {"summary": "This method failed its check, against internal photoemission from one group on 12 channels and photoemission from seven groups on silicon. Between channels, a change in the insulator's conduction edge over the channel's valence edge was 0.68 eV off (root mean square), where 0.5 was allowed and predicting no change gives 0.70. A change of insulator was 0.69 eV off for electrons, against 0.64, and 0.87 for holes, against 0.92. Without silica, both were about twice as far off as predicting no change. Against internal photoemission, the conduction edges of insulators other than silica lay 0.5 eV too low on silicon, on average, and 0.5 eV too high on germanium. Barriers for holes were 0.7 eV too high on average, and Al₂O₃'s and HfO₂'s on silicon 0.9 to 2.3 eV too high. Nine of the alloy channels weren't compared, SiGe among them. The channel's gap, which the barrier for electrons subtracts, is unchecked, as are the density, the permittivity and the bonds.", "properties": {}}, "caveats": ["The potential feels no long-range field, and it sets where the ions near the interface end up, and so the interface's dipole. Melting eight pairs again in r²SCAN moved their mean barriers by up to 0.7 eV, and the standard errors leave that out.", "A stack has a gap if r²SCAN gives it over 0.3 eV at its one k-point. The others are averaged in, and the mean is unsound if they are the majority.", "By our own rule, a cell is partly crystallised if its cations' strongest Bragg peak is over half a perfect crystal's. Glassy ones have 0.15 to 0.4 of it, and some lie between.", "The hybrid's gaps of these glasses can miss those of real films by about 2 eV either way. Silica's is 9.9 eV against a measured 8.9 (Afanas'ev and Stesmans, 2000)."], "why_null": "On silicon, melts by this potential put the conduction edges of Al₂O₃, AlN and ZrO₂ 0.9 to 1.7 eV below those from internal photoemission, so such melts' barriers are left null where the cations are mostly Al or mostly Zr.", "against_photoemission": "This very pair wasn't compared. In the check's Al₂O₃ on Si, the insulator's conduction edge over the channel's valence edge is 1.37 eV below the median of 4 series of measurements (whose values span 0.6 eV), and the barrier for holes is 1.87 eV above the median of 6 series of measurements (whose values span 1.0 eV). This design may miss by another amount.", "this_stack": {"electron_barrier_ev": null, "hole_barrier_ev": null, "r2scan_gap_at_one_k_point_ev": 1.288}, "mean_of_all_stacks": {"electron_barrier_ev": null, "hole_barrier_ev": null, "percent_with_a_gap": 90.0}, "partly_crystallised": false, "strongest_bragg_peak_of_the_cations": 0.166, "mean_atom_of_the_channel_faces": {"bonds_to_insulator_anions": 2.0, "bonds_to_insulator_cations": 0.0, "bonds_along_the_face": 0.0, "share_with_under_four_bonds": 0.0}, "largest_force_left_ev_angstrom": 0.057, "quench_ps": 13.8, "structure_from_learned_potential": {"lattice_angstrom": [[10.88, 0.0, 0.0], [0.0, 10.88, 0.0], [0.0, 0.0, 31.626]], "sites_fractional": [["Si", 0.0263, 0.0199, 0.4255], ["Si", 0.2321, 0.2336, 0.4286], ["Si", 0.9746, 0.4807, 0.4319], ["Si", 0.2619, 0.7796, 0.4263], ["Si", 0.4682, 0.9869, 0.4249], ["Si", 0.766, 0.2724, 0.4392], ["Si", 0.5222, 0.5279, 0.433], ["Si", 0.7296, 0.7328, 0.429], ["Si", 0.1194, 0.3767, 0.3887], ["Si", 0.3701, 0.1312, 0.3832], ["Si", 0.1242, 0.8785, 0.3816], ["Si", 0.3744, 0.6271, 0.3894], ["Si", 0.626, 0.3764, 0.3916], ["Si", 0.8688, 0.1295, 0.3918], ["Si", 0.6208, 0.8763, 0.3877], ["Si", 0.8699, 0.6215, 0.3874], ["Si", 0.9966, 0.2491, 0.3454], ["Si", 0.2506, 0.0026, 0.3409], ["Si", 0.9957, 0.7466, 0.3439], ["Si", 0.2496, 0.4999, 0.346], ["Si", 0.5037, 0.2552, 0.3449], ["Si", 0.7499, 0.0016, 0.3461], ["Si", 0.499, 0.7493, 0.3442], ["Si", 0.7479, 0.4966, 0.3444], ["Si", 0.125, 0.125, 0.301], ["Si", 0.375, 0.375, 0.301], ["Si", 0.125, 0.625, 0.301], ["Si", 0.375, 0.875, 0.301], ["Si", 0.625, 0.125, 0.301], ["Si", 0.875, 0.375, 0.301], ["Si", 0.625, 0.625, 0.301], ["Si", 0.875, 0.875, 0.301], ["Si", 0.0, 0.0, 0.258], ["Si", 0.25, 0.25, 0.258], ["Si", 0.0, 0.5, 0.258], ["Si", 0.25, 0.75, 0.258], ["Si", 0.5, 0.0, 0.258], ["Si", 0.75, 0.25, 0.258], ["Si", 0.5, 0.5, 0.258], ["Si", 0.75, 0.75, 0.258], ["Si", 0.125, 0.375, 0.215], ["Si", 0.375, 0.125, 0.215], ["Si", 0.125, 0.875, 0.215], ["Si", 0.375, 0.625, 0.215], ["Si", 0.625, 0.375, 0.215], ["Si", 0.875, 0.125, 0.215], ["Si", 0.625, 0.875, 0.215], ["Si", 0.875, 0.625, 0.215], ["Si", 0.0, 0.25, 0.172], ["Si", 0.25, 0.0, 0.172], ["Si", 0.0, 0.75, 0.172], ["Si", 0.25, 0.5, 0.172], ["Si", 0.5, 0.25, 0.172], ["Si", 0.75, 0.0, 0.172], ["Si", 0.5, 0.75, 0.172], ["Si", 0.75, 0.5, 0.172], ["Si", 0.125, 0.125, 0.129], ["Si", 0.375, 0.375, 0.129], ["Si", 0.125, 0.625, 0.129], ["Si", 0.375, 0.875, 0.129], ["Si", 0.625, 0.125, 0.129], ["Si", 0.875, 0.375, 0.129], ["Si", 0.625, 0.625, 0.129], ["Si", 0.875, 0.875, 0.129], ["Si", 0.0046, 0.9962, 0.0848], ["Si", 0.2521, 0.2475, 0.0847], ["Si", 1.0, 0.5031, 0.0846], ["Si", 0.2493, 0.7523, 0.0836], ["Si", 0.4965, 0.0029, 0.0835], ["Si", 0.75, 0.2515, 0.0848], ["Si", 0.5083, 0.4933, 0.0881], ["Si", 0.7491, 0.7538, 0.0875], ["Si", 0.1345, 0.3826, 0.0427], ["Si", 0.3722, 0.1247, 0.0364], ["Si", 0.1252, 0.8765, 0.0359], ["Si", 0.3884, 0.6217, 0.0481], ["Si", 0.6309, 0.3798, 0.0401], ["Si", 0.8756, 0.1225, 0.0439], ["Si", 0.6305, 0.8799, 0.0436], ["Si", 0.8737, 0.6358, 0.0435], ["Si", 0.0186, 0.2376, 0.0061], ["Si", 0.2231, 0.0244, 0.9887], ["Si", 0.9665, 0.7764, 0.9961], ["Si", 0.2858, 0.4912, 0.0018], ["Si", 0.4834, 0.2761, 0.9978], ["Si", 0.7648, 0.9889, 0.9982], ["Si", 0.5245, 0.7319, 0.0047], ["Si", 0.7353, 0.5364, 0.9988], ["O", 0.1713, 0.7854, 0.603], ["Al", 0.7254, 0.1309, 0.5316], ["Y", 0.9749, 0.3287, 0.7436], ["Al", 0.5283, 0.1805, 0.821], ["O", 0.4456, 0.5637, 0.7856], ["O", 0.6166, 0.5049, 0.8575], ["O", 0.7768, 0.0998, 0.8767], ["O", 0.9041, 0.7955, 0.6941], ["Al", 0.0439, 0.0291, 0.8078], ["Al", 0.089, 0.6665, 0.5009], ["O", 0.0012, 0.9611, 0.472], ["O", 0.8052, 0.7834, 0.4682], ["O", 0.0732, 0.9702, 0.755], ["O", 0.3985, 0.627, 0.5837], ["O", 0.3688, 0.5287, 0.8873], ["Al", 0.6169, 0.6312, 0.6796], ["O", 0.1651, 0.7814, 0.8896], ["O", 0.3671, 0.3257, 0.5562], ["O", 0.239, 0.5803, 0.9656], ["O", 0.5394, 0.4883, 0.673], ["O", 0.754, 0.5808, 0.646], ["O", 0.262, 0.3005, 0.8959], ["O", 0.1752, 0.5977, 0.5403], ["O", 0.0992, 0.518, 0.8992], ["Y", 0.1719, 0.3901, 0.5452], ["O", 0.5037, 0.0566, 0.4686], ["Al", 0.0499, 0.6696, 0.9032], ["O", 0.1628, 0.4457, 0.8266], ["O", 0.4463, 0.7936, 0.9678], ["Al", 0.1404, 0.9393, 0.8938], ["O", 0.8087, 0.9609, 0.7518], ["O", 0.6741, 0.4408, 0.7706], ["Al", 0.232, 0.4506, 0.8793], ["O", 0.9988, 0.7199, 0.9508], ["Y", 0.0061, 0.1442, 0.6058], ["O", 0.377, 0.2615, 0.6414], ["Al", 0.7999, 0.551, 0.7696], ["O", 0.5459, 0.9897, 0.7165], ["O", 0.6643, 0.8259, 0.6633], ["O", 0.8671, 0.8853, 0.9847], ["O", 0.6724, 0.1713, 0.795], ["O", 0.0645, 0.3047, 0.6635], ["O", 0.9504, 0.3485, 0.8815], ["O", 0.5629, 0.1169, 0.5437], ["O", 0.4797, 0.4798, 0.4798], ["O", 0.2671, 0.5615, 0.7324], ["Al", 0.8941, 0.7596, 0.8254], ["Y", 0.238, 0.2099, 0.6858], ["O", 0.0418, 0.9807, 0.5666], ["O", 0.9897, 0.7717, 0.5269], ["O", 0.5483, 0.1778, 0.875], ["Al", 0.8612, 0.9653, 0.8781], ["O", 0.1671, 0.2915, 0.7455], ["O", 0.2325, 0.9945, 0.9371], ["O", 0.286, 0.2766, 0.4741], ["O", 0.8123, 0.5, 0.9567], ["Al", 0.8849, 0.8817, 0.5012], ["Y", 0.3351, 0.7044, 0.9225], ["Al", 0.7257, 0.1402, 0.628], ["O", 0.6059, 0.474, 0.5682], ["O", 0.0007, 0.0143, 0.9041], ["O", 0.386, 0.3874, 0.9811], ["O", 0.7233, 0.3083, 0.9099], ["Al", 0.0088, 0.4805, 0.8475], ["Y", 0.1566, 0.0488, 0.5162], ["O", 0.0331, 0.5353, 0.475], ["Y", 0.4083, 0.1099, 0.5994], ["Al", 0.217, 0.9133, 0.7347], ["Al", 0.0198, 0.8266, 0.58], ["Al", 0.24, 0.6406, 0.5887], ["Al", 0.661, 0.1533, 0.9171], ["O", 0.7915, 0.9946, 0.5198], ["O", 0.2938, 0.8006, 0.7658], ["O", 0.9641, 0.6422, 0.8558], ["Al", 0.3874, 0.6672, 0.7476], ["O", 0.9212, 0.5246, 0.7294], ["O", 0.342, 0.0216, 0.5384], ["O", 0.3919, 0.9238, 0.6388], ["O", 0.1239, 0.1447, 0.9826], ["O", 0.4454, 0.2484, 0.7312], ["O", 0.1745, 0.0127, 0.843], ["Al", 0.5571, 0.4702, 0.8079], ["O", 0.1052, 0.2086, 0.5492], ["O", 0.5366, 0.2297, 0.9526], ["O", 0.1909, 0.7455, 0.469], ["O", 0.901, 0.44, 0.8049], ["O", 0.017, 0.5818, 0.6616], ["O", 0.5293, 0.8271, 0.5237], ["Al", 0.8652, 0.6218, 0.6842], ["Al", 0.5392, 0.9352, 0.6631], ["Al", 0.231, 0.9, 0.6418], ["O", 0.9628, 0.2851, 0.9601], ["O", 0.6239, 0.6349, 0.4477], ["O", 0.9415, 0.9209, 0.8291], ["Al", 0.4904, 0.9788, 0.5187], ["O", 0.448, 0.8, 0.8765], ["O", 0.4677, 0.3345, 0.8184], ["Y", 0.6209, 0.332, 0.7104], ["O", 0.7634, 0.685, 0.8011], ["O", 0.1816, 0.0578, 0.6368], ["O", 0.7293, 0.6401, 0.7218], ["O", 0.498, 0.7149, 0.7103], ["Y", 0.5264, 0.6351, 0.5317], ["O", 0.9384, 0.1572, 0.7968], ["O", 0.7018, 0.2894, 0.648], ["O", 0.4353, 0.0708, 0.7973], ["O", 0.214, 0.4907, 0.6136], ["O", 0.8743, 0.3754, 0.4465], ["O", 0.1348, 0.12, 0.4425], ["O", 0.1788, 0.8285, 0.6896], ["Y", 0.4881, 0.3663, 0.8993], ["Y", 0.772, 0.4223, 0.6016], ["Y", 0.101, 0.6542, 0.7209], ["O", 0.9804, 0.4085, 0.5897], ["Y", 0.4745, 0.2785, 0.5027], ["O", 0.9847, 0.7451, 0.7729], ["Al", 0.4418, 0.0888, 0.7417], ["O", 0.7075, 0.2361, 0.4856], ["O", 0.5416, 0.8171, 0.8005], ["O", 0.6242, 0.6312, 0.9835], ["Al", 0.941, 0.8733, 0.7426], ["Y", 0.6501, 0.8225, 0.7463], ["O", 0.7096, 0.0494, 0.9561], ["O", 0.5873, 0.0596, 0.6304], ["Y", 0.3734, 0.894, 0.8246], ["O", 0.7913, 0.1964, 0.5782], ["Al", 0.0657, 0.4476, 0.6353], ["Al", 0.8219, 0.8727, 0.6495], ["Y", 0.3016, 0.4012, 0.7766], ["Y", 0.6214, 0.7189, 0.8557], ["Y", 0.7905, 0.2815, 0.8422], ["Al", 0.7985, 0.1168, 0.7653], ["O", 0.2975, 0.0439, 0.7229], ["O", 0.7887, 0.82, 0.8725], ["O", 0.8431, 0.036, 0.6439], ["O", 0.891, 0.799, 0.6084], ["Al", 0.8586, 0.3721, 0.9299], ["O", 0.808, 0.2303, 0.7266], ["Y", 0.0976, 0.2042, 0.9127], ["Y", 0.4362, 0.4394, 0.614], ["O", 0.3634, 0.8853, 0.439]]}, "structure_after_r2scan": {"lattice_angstrom": [[10.88, 0.0, 0.0], [0.0, 10.88, 0.0], [0.0, 0.0, 31.626]], "sites_fractional": [["Si", 0.0276, 0.0172, 0.426], ["Si", 0.2301, 0.2315, 0.4293], ["Si", 0.9723, 0.4764, 0.4309], ["Si", 0.2635, 0.7769, 0.4275], ["Si", 0.4671, 0.9845, 0.4247], ["Si", 0.7679, 0.2683, 0.4382], ["Si", 0.5224, 0.5213, 0.4329], ["Si", 0.7281, 0.7266, 0.4297], ["Si", 0.1187, 0.374, 0.3887], ["Si", 0.3689, 0.1299, 0.3837], ["Si", 0.1247, 0.875, 0.3826], ["Si", 0.3746, 0.6244, 0.3903], ["Si", 0.6262, 0.3722, 0.3914], ["Si", 0.8701, 0.1259, 0.3918], ["Si", 0.6208, 0.8736, 0.3889], ["Si", 0.8682, 0.619, 0.3872], ["Si", 0.9963, 0.2472, 0.3451], ["Si", 0.249, 0.0007, 0.3412], ["Si", 0.9949, 0.7454, 0.3439], ["Si", 0.2492, 0.499, 0.346], ["Si", 0.5023, 0.2531, 0.3445], ["Si", 0.7488, 0.9992, 0.3461], ["Si", 0.4984, 0.7479, 0.3446], ["Si", 0.747, 0.495, 0.3439], ["Si", 0.125, 0.125, 0.301], ["Si", 0.375, 0.375, 0.301], ["Si", 0.125, 0.625, 0.301], ["Si", 0.375, 0.875, 0.301], ["Si", 0.625, 0.125, 0.301], ["Si", 0.875, 0.375, 0.301], ["Si", 0.625, 0.625, 0.301], ["Si", 0.875, 0.875, 0.301], ["Si", 0.0, 0.0, 0.258], ["Si", 0.25, 0.25, 0.258], ["Si", 0.0, 0.5, 0.258], ["Si", 0.25, 0.75, 0.258], ["Si", 0.5, 0.0, 0.258], ["Si", 0.75, 0.25, 0.258], ["Si", 0.5, 0.5, 0.258], ["Si", 0.75, 0.75, 0.258], ["Si", 0.125, 0.375, 0.215], ["Si", 0.375, 0.125, 0.215], ["Si", 0.125, 0.875, 0.215], ["Si", 0.375, 0.625, 0.215], ["Si", 0.625, 0.375, 0.215], ["Si", 0.875, 0.125, 0.215], ["Si", 0.625, 0.875, 0.215], ["Si", 0.875, 0.625, 0.215], ["Si", 0.0, 0.25, 0.172], ["Si", 0.25, 0.0, 0.172], ["Si", 0.0, 0.75, 0.172], ["Si", 0.25, 0.5, 0.172], ["Si", 0.5, 0.25, 0.172], ["Si", 0.75, 0.0, 0.172], ["Si", 0.5, 0.75, 0.172], ["Si", 0.75, 0.5, 0.172], ["Si", 0.125, 0.125, 0.129], ["Si", 0.375, 0.375, 0.129], ["Si", 0.125, 0.625, 0.129], ["Si", 0.375, 0.875, 0.129], ["Si", 0.625, 0.125, 0.129], ["Si", 0.875, 0.375, 0.129], ["Si", 0.625, 0.625, 0.129], ["Si", 0.875, 0.875, 0.129], ["Si", 0.0045, 0.9953, 0.0848], ["Si", 0.2516, 0.2474, 0.0844], ["Si", 0.9994, 0.5031, 0.0852], ["Si", 0.2485, 0.7524, 0.0842], ["Si", 0.4967, 0.0027, 0.0838], ["Si", 0.7493, 0.2512, 0.0855], ["Si", 0.5073, 0.494, 0.0886], ["Si", 0.7495, 0.753, 0.0874], ["Si", 0.1312, 0.3829, 0.0429], ["Si", 0.3736, 0.1243, 0.0362], ["Si", 0.1244, 0.8732, 0.0355], ["Si", 0.3857, 0.622, 0.0492], ["Si", 0.6289, 0.3779, 0.0412], ["Si", 0.8722, 0.1205, 0.0447], ["Si", 0.6291, 0.8788, 0.0438], ["Si", 0.8733, 0.6325, 0.0435], ["Si", 0.0136, 0.2369, 0.0077], ["Si", 0.2218, 0.0251, 0.9906], ["Si", 0.9656, 0.7717, 0.996], ["Si", 0.2844, 0.4909, 0.0032], ["Si", 0.4841, 0.2766, 0.9978], ["Si", 0.7654, 0.9855, 0.9989], ["Si", 0.5223, 0.7303, 0.0059], ["Si", 0.7318, 0.5323, 0.0001], ["O", 0.1802, 0.7721, 0.6014], ["Al", 0.7311, 0.1192, 0.5304], ["Y", 0.992, 0.3163, 0.7392], ["Al", 0.5433, 0.1642, 0.8209], ["O", 0.4578, 0.549, 0.7841], ["O", 0.628, 0.4983, 0.8557], ["O", 0.7906, 0.0925, 0.8767], ["O", 0.9139, 0.7821, 0.6929], ["Al", 0.0604, 0.0163, 0.8063], ["Al", 0.0938, 0.6557, 0.5006], ["O", 0.0029, 0.9531, 0.4718], ["O", 0.8061, 0.7703, 0.4695], ["O", 0.0871, 0.9569, 0.7534], ["O", 0.4041, 0.612, 0.5801], ["O", 0.3797, 0.5112, 0.889], ["Al", 0.6287, 0.6169, 0.6783], ["O", 0.1754, 0.7756, 0.8939], ["O", 0.3834, 0.3073, 0.5553], ["O", 0.2403, 0.5801, 0.9665], ["O", 0.5489, 0.4757, 0.6716], ["O", 0.7647, 0.5636, 0.6452], ["O", 0.2592, 0.2855, 0.8968], ["O", 0.1737, 0.5791, 0.5401], ["O", 0.1114, 0.5126, 0.8994], ["Y", 0.1958, 0.3701, 0.539], ["O", 0.504, 0.0538, 0.4688], ["Al", 0.0596, 0.6632, 0.9049], ["O", 0.1759, 0.4357, 0.8275], ["O", 0.4452, 0.7904, 0.9684], ["Al", 0.155, 0.9345, 0.8938], ["O", 0.8217, 0.9488, 0.7504], ["O", 0.6903, 0.4265, 0.7703], ["Al", 0.2408, 0.4367, 0.8808], ["O", 0.994, 0.7102, 0.9511], ["Y", 0.0168, 0.1382, 0.6045], ["O", 0.389, 0.2509, 0.6407], ["Al", 0.8148, 0.5387, 0.7685], ["O", 0.5586, 0.9739, 0.7149], ["O", 0.6744, 0.811, 0.6616], ["O", 0.8677, 0.8824, 0.9851], ["O", 0.6889, 0.1562, 0.7959], ["O", 0.0778, 0.296, 0.6668], ["O", 0.9562, 0.3477, 0.8824], ["O", 0.5698, 0.1048, 0.5431], ["O", 0.4827, 0.4686, 0.4797], ["O", 0.2757, 0.5466, 0.7324], ["Al", 0.9079, 0.7496, 0.8237], ["Y", 0.253, 0.1978, 0.6857], ["O", 0.0489, 0.9697, 0.5674], ["O", 0.9952, 0.7621, 0.5266], ["O", 0.5525, 0.1562, 0.8755], ["Al", 0.8738, 0.9569, 0.8753], ["O", 0.1833, 0.2752, 0.7466], ["O", 0.2337, 0.0004, 0.9387], ["O", 0.2856, 0.277, 0.4751], ["O", 0.801, 0.49, 0.9572], ["Al", 0.8888, 0.8703, 0.5006], ["Y", 0.3466, 0.6913, 0.922], ["Al", 0.7354, 0.1256, 0.6263], ["O", 0.6154, 0.4651, 0.5679], ["O", 0.0124, 0.0067, 0.9015], ["O", 0.3833, 0.3859, 0.9842], ["O", 0.7272, 0.3009, 0.9058], ["Al", 0.0218, 0.4755, 0.8476], ["Y", 0.1636, 0.0295, 0.5158], ["O", 0.034, 0.5309, 0.4734], ["Y", 0.4167, 0.0998, 0.5981], ["Al", 0.2309, 0.8997, 0.7329], ["Al", 0.0275, 0.8146, 0.5794], ["Al", 0.246, 0.6245, 0.5868], ["Al", 0.6706, 0.1436, 0.9151], ["O", 0.7961, 0.9818, 0.5204], ["O", 0.3074, 0.7862, 0.764], ["O", 0.9789, 0.637, 0.8559], ["Al", 0.3982, 0.6516, 0.7459], ["O", 0.9345, 0.5126, 0.7281], ["O", 0.3484, 0.0072, 0.5386], ["O", 0.4021, 0.9096, 0.6375], ["O", 0.12, 0.1429, 0.9857], ["O", 0.4619, 0.2339, 0.7302], ["O", 0.1908, 0.993, 0.8411], ["Al", 0.5715, 0.4583, 0.8063], ["O", 0.1236, 0.1935, 0.549], ["O", 0.5435, 0.236, 0.9528], ["O", 0.1977, 0.7408, 0.4713], ["O", 0.9165, 0.4327, 0.8045], ["O", 0.0282, 0.5675, 0.6597], ["O", 0.5371, 0.8172, 0.5224], ["Al", 0.8768, 0.6076, 0.6823], ["Al", 0.5494, 0.9213, 0.6612], ["Al", 0.2413, 0.888, 0.6398], ["O", 0.9569, 0.2812, 0.9613], ["O", 0.6227, 0.6287, 0.449], ["O", 0.9546, 0.9106, 0.8269], ["Al", 0.4958, 0.9681, 0.5179], ["O", 0.4581, 0.7847, 0.8749], ["O", 0.4854, 0.3207, 0.8187], ["Y", 0.6336, 0.3208, 0.7086], ["O", 0.7783, 0.6731, 0.7998], ["O", 0.1936, 0.0473, 0.6364], ["O", 0.7409, 0.6244, 0.7205], ["O", 0.5097, 0.6994, 0.7092], ["Y", 0.539, 0.6252, 0.53], ["O", 0.9536, 0.1449, 0.7959], ["O", 0.7139, 0.2744, 0.647], ["O", 0.4512, 0.0567, 0.796], ["O", 0.2254, 0.4757, 0.6128], ["O", 0.873, 0.3727, 0.4482], ["O", 0.1349, 0.1172, 0.4444], ["O", 0.1903, 0.8165, 0.6878], ["Y", 0.5061, 0.3554, 0.8961], ["Y", 0.7821, 0.4065, 0.6], ["Y", 0.1119, 0.642, 0.7188], ["O", 0.9872, 0.3777, 0.5924], ["Y", 0.4848, 0.2639, 0.4996], ["O", 0.9973, 0.7332, 0.7713], ["Al", 0.4567, 0.0746, 0.7404], ["O", 0.7109, 0.2258, 0.4848], ["O", 0.5564, 0.8052, 0.7991], ["O", 0.6215, 0.6282, 0.9855], ["Al", 0.9542, 0.8614, 0.741], ["Y", 0.6632, 0.8084, 0.7444], ["O", 0.7096, 0.0468, 0.957], ["O", 0.5961, 0.0472, 0.6293], ["Y", 0.3865, 0.88, 0.8229], ["O", 0.7985, 0.1838, 0.5768], ["Al", 0.0781, 0.4317, 0.6343], ["Al", 0.8315, 0.8601, 0.6483], ["Y", 0.3126, 0.388, 0.7779], ["Y", 0.6351, 0.7094, 0.8542], ["Y", 0.8093, 0.2741, 0.8392], ["Al", 0.8133, 0.1044, 0.7645], ["O", 0.3117, 0.0307, 0.7222], ["O", 0.8008, 0.8123, 0.8707], ["O", 0.8531, 0.023, 0.6428], ["O", 0.9007, 0.7828, 0.6081], ["Al", 0.8572, 0.3681, 0.9291], ["O", 0.8208, 0.2201, 0.7266], ["Y", 0.0961, 0.1966, 0.9152], ["Y", 0.4473, 0.4283, 0.612], ["O", 0.3618, 0.8857, 0.441]]}, "definitions": "The barrier for holes is the channel's valence edge less the insulator's, and that for electrons is the insulator's conduction edge less the channel's. By our own rule, the glass's valence edge passes over one filled level for every 20 anions, which in oxides usually puts it 0.2 to 0.7 eV under the highest, and with nitrogen can put it further. Its conduction edge passes over up to as many empty levels that are spread over fewer than ten atoms.", "run_times": ["r²SCAN and HSE06 on the channel's crystal in our DFT code (8 atoms): 26 s on 16 vCPUs (Intel Xeon).", "melt, quench and vibrations of the glass with PET-MAD, 6 runs (110 atoms): 780 to 2,327 s each on 4 vCPUs (AMD EPYC, Intel Xeon).", "r²SCAN relaxation of the glass in our DFT code, 6 runs (110 atoms): 88 to 298 s each on 16 vCPUs (AMD EPYC, Intel Xeon).", "levels of the glass in our DFT code, once with HSE06 and twice with dielectric-dependent PBE0, 6 runs (110 atoms): 151 to 569 s each on 16 vCPUs (AMD EPYC).", "melt and quench of the insulator on the channel with PET-MAD, 10 runs (229 atoms): 846 to 1,497 s each on 16 vCPUs (AMD EPYC, Intel Xeon).", "r²SCAN relaxation of the stack in our DFT code, 10 runs (229 atoms): 102 to 532 s each on 16 vCPUs (AMD EPYC, Intel Xeon)."]}